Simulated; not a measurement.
{"material": "amorphous Hf₀.₉Ca₀.₁O₁.₉ on InAlAs₂", "family": "amorphous insulators on silicon, germanium and other cubic channels", "design": {"channel": "InAlAs2", "host": "Hf", "guest": "Ca", "share": 0.1, "nitrogen": 0}, "what": "band alignment of amorphous Hf₀.₉Ca₀.₁O₁.₉ and InAlAs₂(001), as the mean of 10 stacks", "method": "A stack is periodic, with two abrupt interfaces on InAlAs₂(001), and has no native oxide, interlayer, hydrogen or fixed charge. Both of the channel's faces end in Al and In. The insulator has just enough extra anions to take the electrons of the faces' cut bonds. The channel is an unstrained, ordered cell of eight atoms, and not a random alloy. The insulator was melted and quenched between the faces by the learned potential PET-MAD, with every mass set to 25 u, under restraints that keep the channel whole, its back bonds free of anions, the anions apart and the film unpolarised. Then r²SCAN relaxed it for up to about eight steps at one k-point, with the channel's inner planes held, and lined up the two sides by the potentials at their atoms. The insulator's edges are medians over 6 cells of the glass alone, which PET-MAD quenched and r²SCAN relaxed. They are from PBE0 with 1/ε∞ of exact exchange, in one snapshot of PET-MAD's zero-point and 300 K vibrations. The channel's edges are HSE06's at r²SCAN's lattice, with the valence edge raised as spin–orbit coupling raises r²SCAN's. The code is our DFT code, but for the channel's lattice and spin–orbit shift and the glass's ε∞, which are VASP's. The optical permittivity is from r²SCAN in VASP.", "check_against_measurements": {"summary": "This method failed its check, against internal photoemission from one group on 12 channels and photoemission from seven groups on silicon. Between channels, a change in the insulator's conduction edge over the channel's valence edge was 0.68 eV off (root mean square), where 0.5 was allowed and predicting no change gives 0.70. A change of insulator was 0.69 eV off for electrons, against 0.64, and 0.87 for holes, against 0.92. Without silica, both were about twice as far off as predicting no change. Against internal photoemission, the conduction edges of insulators other than silica lay 0.5 eV too low on silicon, on average, and 0.5 eV too high on germanium. Barriers for holes were 0.7 eV too high on average, and Al₂O₃'s and HfO₂'s on silicon 0.9 to 2.3 eV too high. Nine of the alloy channels weren't compared, SiGe among them. The channel's gap, which the barrier for electrons subtracts, is unchecked, as are the density, the permittivity and the bonds.", "properties": {}}, "caveats": ["The potential feels no long-range field, and it sets where the ions near the interface end up, and so the interface's dipole. Melting eight pairs again in r²SCAN moved their mean barriers by up to 0.7 eV, and the standard errors leave that out.", "A stack has a gap if r²SCAN gives it over 0.3 eV at its one k-point. The others are averaged in, and the mean is unsound if they are the majority.", "By our own rule, a cell is partly crystallised if its cations' strongest Bragg peak is over half a perfect crystal's. Glassy ones have 0.15 to 0.4 of it, and some lie between.", "The hybrid's gaps of these glasses can miss those of real films by about 2 eV either way. Silica's is 9.9 eV against a measured 8.9 (Afanas'ev and Stesmans, 2000)."], "percent_of_stacks_with_a_gap": 100.0, "channel_gap_ev": 1.361, "values": {"electron_barrier_ev": 2.004, "hole_barrier_ev": 2.871, "insulator_gap_ev": 6.235, "density_g_cm3": 8.513, "optical_permittivity": 4.005}, "standard_errors_of_sampling": {"electron_barrier_ev": 0.105, "hole_barrier_ev": 0.107, "insulator_gap_ev": 0.076, "density_g_cm3": 0.053, "optical_permittivity": 0.031}, "standard_deviation_between_stacks_ev": 0.301, "with_the_glass_edges_from": {"r2scan": {"electron_barrier_ev": 1.377, "hole_barrier_ev": 1.93}, "hse06": {"electron_barrier_ev": 1.782, "hole_barrier_ev": 2.623}, "dielectric_dependent_pbe0_at_rest": {"electron_barrier_ev": 2.156, "hole_barrier_ev": 3.017}}, "partly_crystallised_but_counted_with_the_rest": {"stacks": "0 of 10", "cells_of_the_glass": "0 of 6"}, "definitions": "The barrier for holes is the channel's valence edge less the insulator's, and that for electrons is the insulator's conduction edge less the channel's. By our own rule, the glass's valence edge passes over one filled level for every 20 anions, which in oxides usually puts it 0.2 to 0.7 eV under the highest, and with nitrogen can put it further. Its conduction edge passes over up to as many empty levels that are spread over fewer than ten atoms.", "run_times": ["r²SCAN and HSE06 on the channel's crystal in our DFT code (8 atoms): 322 s on 16 vCPUs (Intel Xeon).", "melt, quench and vibrations of the glass with PET-MAD, 6 runs (99 atoms): 1,165 to 2,119 s each on 4 vCPUs (AMD EPYC, Intel Xeon).", "r²SCAN relaxation of the glass in our DFT code, 6 runs (99 atoms): 106 to 568 s each on 16 vCPUs (AMD EPYC, Intel Xeon).", "levels of the glass in our DFT code, once with HSE06 and twice with dielectric-dependent PBE0, 6 runs (99 atoms): 459 to 1,024 s each on 16 vCPUs (AMD EPYC, Intel Xeon).", "melt and quench of the insulator on the channel with PET-MAD, 10 runs (239 atoms): 712 to 2,001 s each on 16 vCPUs (AMD EPYC, Intel Xeon).", "r²SCAN relaxation of the stack in our DFT code, 10 runs (239 atoms): 328 to 1,523 s each on 16 vCPUs (AMD EPYC, Intel Xeon)."]}